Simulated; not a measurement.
{"formula": "BAs", "space_group": "P6_3mc", "property": "large polarons", "method": {"name": "r²SCAN, by Fröhlich's model and Feynman's solution of it, from the band masses, the Born charges and the vibrations at Γ", "program": "dft", "known_error": "In our tests on six simple semiconductors and halides, the electrons' coupling lay within 20% of the value that follows from measurements in five (listed by Devreese, arXiv:cond-mat/0004497) and was half of it in CuCl (whose measured phonon we took from memory), and holes, edges of d or f bands and compounds of Pb, Bi or Po weren't tested."}, "notes": ["Spin–orbit coupling is left out. Where an edge is made of the levels of As, other than s levels, it can change that carrier's mass severalfold, and the other values change with the mass.", "Masses are in electron masses, at the polar phonons' energy from each band edge, and α is the Fröhlich coupling. The model leaves out short-range forces, which can trap a carrier whatever its α.", "The remaining notes are on the crystal's structure and ground state.", "The gap in r²SCAN is typically 20 to 30% too narrow, by our tests."], "caution": "Some of these results are doubtful; see the notes after them.", "structure": {"cell": {"a": 3.366, "c": 5.574}, "sites": [["B", "2b", "1/3", "2/3", 0], ["As", "2b", "1/3", "2/3", 0.3742]], "relaxed_in": "r²SCAN", "starting_structure": "a calculated one from the Alexandria database"}, "values": {"electron_frohlich_coupling": 0.006, "electron_polaron_binding_meV": 0.53, "electron_polaron_mass_m_e": 0.31, "hole_frohlich_coupling": 0.005, "hole_polaron_binding_meV": 0.46, "hole_polaron_mass_m_e": 0.37, "mean_longitudinal_polar_phonon_meV": 86}, "ground_state": {"method": "r²SCAN", "program": "dft", "energy_above_hull_meV_per_atom": 30, "magnetic_order": "none"}, "notes_on_the_results": {"notes": ["ε∞ is 9.15 and ε₀ is 9.21, and 1/ε∞ − 1/ε₀, as a mean over directions, is 0.000726. The longitudinal polar modes that screen most lie at about 86 meV.", "Electrons, at M: the conductivity mass is 0.31, and α uses ⟨√m⟩² = 0.46. Summed over the polar modes, α is 0.01, and with a mean phonon of 86 meV the length √(ħ/2mω) is 9.8 Å. The polaron is bound by 0.53 meV, and its mass is 0.31. With the band's anisotropy, the coupling is taken to add to the polaron's mass as α = 0.01 would in a round band. By direction and band, the masses run from about 0.12 to 1.4 or more, so one mass stands for them only roughly.", "Holes, at Γ: the conductivity mass is 0.37, and α uses ⟨√m⟩² = 0.35, over 2 bands. Summed over the polar modes, α is 0.01, and with a mean phonon of 86 meV the length √(ħ/2mω) is 11.3 Å. The polaron is bound by 0.46 meV, and its mass is 0.37. By direction and band, the masses run from about 0.15 to 0.51 or more, so one mass stands for them only roughly.", "With so narrow a calculated gap, ε∞ and a light band's mass can be far off, and the polarons' values with them.", "The remaining notes are on the crystal's structure and ground state.", "Another structure of this formula, a measured one (COD 9008833) in space group F-43m, lies 12 meV per atom below the crystal."]}, "run_times": {"this_property": ["r²SCAN DFPT Γ-point phonons, permittivity and Born charges with their ground state (4 atoms, 320 k-points, 847-point k-mesh for the density and further k-points of its own for the field's response): 34 s on 4 vCPUs (AMD EPYC).", "r²SCAN single point with band energies, 2 runs (4 atoms, 196 k-points): 5 s (bands at 49 k-points) and 5 s (bands at 42 k-points) on 4 vCPUs (AMD EPYC).", "Together these used 2.9 vCPU-minutes."]}}